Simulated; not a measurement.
{"formula": "Si6O7Cl10", "space_group": "P2_1/m", "property": "relaxed structure and formation energy", "method": {"name": "r²SCAN+rVV10", "program": "dft", "known_error": "On crystals of molecules or chains in our tests, it missed measured formation enthalpies by 0.07 eV per atom and volumes by 3% on average. Its competing phases and elements may have used any of our builds. Put on one zero, their energies agreed within 0.13 meV per atom in nine of ten, but about one magnetic run in fifty ended in another state."}, "notes": ["A learned potential took the relaxation's first steps, and DFT finished it. No distortion of lower symmetry was looked for, except any that an order of spins or orbitals brings, so the crystal may be unstable against one.", "The hull is built from a list of measured and predicted phases of these elements, in the same method. Most of those were relaxed by a learned potential and then loosely by DFT, which in a few left the potential's cell as it was.", "The cohesive energy is relative to free atoms, and not to free molecules.", "A label such as Si1 counts that element's sites, in the structure's order.", "The formation energy is relative to diamond Si, O₂ molecules and Cl₂ molecules.", "Our list of phases has no other structure of this formula, so none was compared.", "In a crystal of molecules, the gap in r²SCAN+rVV10 was typically 35 to 45% narrower than by G₀W₀ in our tests."], "values": {"formation_energy_eV_per_atom": -2.193, "energy_above_hull_meV_per_atom": 17, "cohesive_energy_eV_per_atom": 4.89, "band_gap_eV": 6.15, "gap_is_direct": false, "least_direct_gap_eV": 6.26, "density_g_per_cm3": 2.18, "volume_Å3_per_atom": 20.98, "magnetic_order": "none", "dimensions_of_bonding": 0, "is_polar": false, "nearest_neighbours_Å": {"Si–O": 1.6, "Si–Cl": 2.01}, "neighbours": {"Si1 and Si2": "3 O at 1.60 to 1.61 Å and 1 Cl at 2.02 to 2.03 Å [SiO₃Cl tetrahedron]", "Si3 and Si4": "2 O at 1.60 to 1.61 Å (109 to 110° apart) and 2 Cl at 2.01 to 2.02 Å [SiO₂Cl₂ tetrahedron]", "O1 and O4": "2 Si at 1.60 to 1.61 Å (171 to 175° apart)", "O2 and O3": "2 Si at 1.61 Å (144 to 145° apart)", "Cl1, Cl2, Cl3, Cl4, Cl5 and Cl6": "1 Si at 2.01 to 2.03 Å"}, "shortest_distances_of_other_pairs_Å": {"Si–Si": 3.06}, "lowest_mixture_of_other_formulas": [{"formula": "SiCl4", "space_group": "P2_1/c", "share_of_atoms": 0.543, "formation_energy_eV_per_atom": -1.5, "structure_is_from": "the Materials Project"}, {"formula": "SiO2", "space_group": "P3_221", "share_of_atoms": 0.457, "formation_energy_eV_per_atom": -3.055, "structure_is_from": "the Materials Project"}], "energy_above_that_mixture_meV_per_atom": 17}, "measured": ["Measured at 203 K: a = 6.094 Å, b = 20.676 Å, c = 8.295 Å and β = 99.47° (Zeitschrift für Kristallographie - New Crystal Structures 217, 325, 2002; COD 8100735). The relaxed volume is 6.4% smaller. In the measured cell, the relaxed fractional coordinates put every atom within 0.23 Å of its measured place.", "Measured: volume 22.41 Å³/atom (203 K, diffraction)."], "structure": {"cell": {"a": 5.895, "b": 20.518, "c": 8.081, "beta": 99.09}, "sites": [["Si", "2e", 0.1261, 0.25, 0.2293], ["Si", "2e", 0.2759, 0.25, 0.8657], ["Si", "4f", 0.3684, 0.1187, 0.3097], ["Si", "4f", 0.5039, 0.1168, 0.9405], ["O", "2e", 0.1805, 0.25, 0.0413], ["O", "4f", 0.232, 0.186, 0.3271], ["O", "4f", 0.4309, 0.1859, 0.8535], ["O", "4f", 0.4385, 0.1147, 0.1257], ["Cl", "2e", 0.0085, 0.25, 0.6765], ["Cl", "2e", 0.7799, 0.25, 0.2213], ["Cl", "4f", 0.1659, 0.0426, 0.3455], ["Cl", "4f", 0.154, 0.6043, 0.0495], ["Cl", "4f", 0.3364, 0.0442, 0.8031], ["Cl", "4f", 0.3463, 0.6172, 0.5158]], "relaxed_in": "r²SCAN+rVV10", "before_relaxation": {"source": "a measured one from the Crystallography Open Database", "space_group": "P2_1/m", "cell": {"a": 6.094, "b": 20.676, "c": 8.295, "beta": 99.47}, "sites": [["Si", "2e", 0.1387, 0.25, 0.222], ["Si", "2e", 0.2781, 0.25, 0.8737], ["Si", "4f", 0.3753, 0.119, 0.3037], ["Si", "4f", 0.4992, 0.1169, 0.9467], ["O", "2e", 0.1637, 0.25, 0.0335], ["O", "4f", 0.2532, 0.1871, 0.3115], ["O", "4f", 0.4322, 0.1872, 0.8742], ["O", "4f", 0.4499, 0.1113, 0.1292], ["Cl", "2e", 0.0428, 0.25, 0.6743], ["Cl", "2e", 0.8128, 0.25, 0.2382], ["Cl", "4f", 0.168, 0.0473, 0.3382], ["Cl", "4f", 0.1759, 0.6028, 0.0557], ["Cl", "4f", 0.3228, 0.0493, 0.8076], ["Cl", "4f", 0.3565, 0.616, 0.52]]}}, "notes_on_the_results": {"notes": ["Its volume ends 6% smaller than in the measured structure from which it began. The calculation leaves out thermal and zero-point expansion.", "Through their 3 O and 1 Cl, Si1 and Si2 each share corners with 3 Si (Si–O–Si 144 to 171°). Through their 2 O and 2 Cl, Si3 and Si4 each share corners with 2 Si (Si–O–Si 144 to 175°).", "The strongest bonds, judged by their lengths, form separate Si₆O₇Cl₁₀ groups, and the shortest contact between those is O–Cl at 3.44 Å.", "No moments survive from a start with parallel spins.", "The band gap is indirect, from the zone-boundary point k = (0, 0, 0.5) to Γ. The least direct gap lies at Γ. Here k is in the reciprocal axes of the conventional cell."]}, "run_times": {"relaxation_and_ground_state": ["The learned potential PET-MAD, first guess at the structure, which DFT may not use (46 atoms): 12 s on 4 vCPUs (Intel Xeon).", "r²SCAN+rVV10 single point (46 atoms, 10 k-points, spin-polarised): 15 s on 16 vCPUs (AMD EPYC).", "r²SCAN+rVV10 relaxation, 2 runs (46 atoms): 25 s (10 k-points, 8 steps) and 51 s (42 k-points, 2 steps) on 16 vCPUs (AMD EPYC).", "r²SCAN+rVV10 single point with band energies, 2 runs (46 atoms, 12 k-points): 26 s (bands at 41 k-points) and 29 s (bands at 10 k-points) on 16 vCPUs.", "Together these used 40 vCPU-minutes."]}}